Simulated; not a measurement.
{"formula": "Ca3CuAl4", "space_group": "Pmmn", "property": "electric field gradients and quadrupole couplings", "method": {"name": "r²SCAN", "program": "dft", "known_error": "In our tests on 74 crystals, 83 quadrupole couplings of various elements lay typically 10% from the measured ones, and within 25% four times in five, though small ones can be far off."}, "notes": ["The gradients are for atoms at rest. Vzz is the tensor's principal value of largest size. A coupling is the size of eQVzz/h, for the isotope's tabulated quadrupole moment Q (Stone, IAEA, INDC(NDS)-0833, 2021). A site's number counts its element's sites in the structure's order."], "structure": {"origin_choice": 2, "cell": {"a": 5.597, "b": 11.511, "c": 6.018}, "sites": [["Ca", "2a", 0.25, 0.25, 0.0304], ["Ca", "4e", 0.25, 0.5112, 0.6895], ["Cu", "2b", 0.25, 0.75, 0.8256], ["Al", "4e", 0.25, 0.63, 0.1766], ["Al", "4f", 0.0029, 0.25, 0.5218]], "relaxed_in": "r²SCAN", "starting_structure": "a calculated one from the Alexandria database"}, "values": {"sites": {"Ca1": {"Vzz_1e21_V_per_m2": 4.62, "asymmetry": 0.73, "isotope": "43Ca", "quadrupole_coupling_size_MHz": 4.56, "highest_NQR_line_MHz": 0.922}, "Ca2": {"Vzz_1e21_V_per_m2": -2.09, "asymmetry": 0.47, "isotope": "43Ca", "quadrupole_coupling_size_MHz": 2.06, "highest_NQR_line_MHz": 0.432}, "Cu": {"Vzz_1e21_V_per_m2": -4.16, "asymmetry": 0.74, "Vzz_axis": "along c", "isotope": "63Cu", "quadrupole_coupling_size_MHz": 22.1, "highest_NQR_line_MHz": 12.0}, "Al1": {"Vzz_1e21_V_per_m2": -0.89, "asymmetry": 0.03, "isotope": "27Al", "quadrupole_coupling_size_MHz": 3.16, "highest_NQR_line_MHz": 0.947}, "Al2": {"Vzz_1e21_V_per_m2": -1.31, "asymmetry": 0.19, "isotope": "27Al", "quadrupole_coupling_size_MHz": 4.66, "highest_NQR_line_MHz": 1.39}}}, "ground_state": {"method": "r²SCAN", "program": "dft", "energy_above_hull_meV_per_atom": 50, "magnetic_order": "none"}, "notes_on_the_results": {"notes": ["By Löwdin's projections, Cu's d orbitals hold 9.73 electrons, and dxy + dx²−y² − (dxz + dyz)/2 − dz² is +0.03, with z along the axis of Vzz. These counts move charge from anions to cations, so they compare only between sites with like neighbours, and to about 0.03 electron. A positive imbalance makes Vzz more positive, but uneven p orbitals, which aren't counted, often outweigh it.", "At Ca1, Ca2, Al1 and Al2, a coarser mesh of k-points may change the gradient by up to a quarter, or by 0.04 × 10²¹ V/m² where it is small."]}, "run_times": {"this_property": ["r²SCAN single point with electric field gradients, 2 runs (16 atoms): 11 s (216 k-points) and 13 s (504 k-points) on 16 vCPUs.", "r²SCAN single point (16 atoms, 216 k-points): 13 s on 16 vCPUs (AMD EPYC).", "Together these used 9.9 vCPU-minutes."]}}